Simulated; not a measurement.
{"formula": "Rh5Ir4", "space_group": "I4/mmm", "property": "optical response and colour of a metal", "method": {"name": "r²SCAN", "program": "dft", "known_error": "In our tests on 21 metals, its reflectance near 633 nm missed the measured one by 4 percentage points in the median, but by 19 to 28 in copper, TiN and AuAl₂, and in an earlier test by 38 in VN."}, "notes": ["The spectrum is that of independent particles, without local fields or spin–orbit coupling. The free electrons' damping isn't calculated, but taken as 0.1 eV. The transitions between bands are smeared by 0.1 eV, and their lifetimes, which would smooth peaks and dips, are left out.", "A reflectance is a flat surface's at normal incidence, and the colour is that of its mirror reflection in daylight. They and ε are means over polarisations. The film is free-standing and has that mean ε, and the sunlight is AM1.5G. The sphere is far smaller than the wavelength, and a value for a range is a mean over photon energy.", "The lowest plasmon is taken as the first energy at which ε₁ rises through zero with an ε₂ under 2, or under 5 if that zero is sharp."], "values": {"unscreened_plasma_energy_of_free_electrons_eV": 7.98, "least_unscreened_plasma_energy_over_polarisations_eV": 7.9, "polarisation_of_plasmon_and_onset": "none, as they are those of the mean ε", "lowest_plasmon_eV": null, "interband_onset_eV": null, "reflectance_percent": {"450 nm": 77, "550 nm": 80, "633 nm": 79, "650 nm": 79}, "permittivity_at_633_nm": {"ε1": -33, "ε2": 39}, "interband_ε2": {"0.5 eV": 173, "0.75 eV": 83, "1 eV": 59, "1.25 eV": 48, "1.5 eV": 47, "2 eV": 37, "3 eV": 16, "5 eV": 3.9}, "plasmonic_quality_−ε1/ε2_at_633_nm": 0.85, "colour_CIELAB": {"L*": 92, "a*": -1, "b*": 2, "C*": 2}, "sunlight_absorbed_by_an_opaque_piece_percent": 18, "daylight_through_a_10_nm_film_percent": 9, "width_of_hyperbolic_range_eV": 0.0, "absorption_of_a_small_sphere_in_water_um2_per_um3": {"400 to 700 nm": 6.4, "700 to 1350 nm": 1.6}, "mean_interband_ε2_from_800_to_2500_nm": 71}, "structure": {"cell": {"a": 8.104, "c": 3.819}, "sites": [["Rh", "2a", 0, 0, 0], ["Rh", "8h", 0.3326, 0.3326, 0], ["Ir", "8i", 0.3357, 0, 0]], "relaxed_in": "r²SCAN", "starting_structure": "a calculated one from the Alexandria database"}, "ground_state": {"method": "r²SCAN", "program": "dft", "energy_above_hull_meV_per_atom": 5, "magnetic_order": "none"}, "notes_on_the_results": {"notes": ["The free electrons' plasma energy is 7.98 eV (7.9 across c and 8.1 along c). The mean ε₁ first rises through zero at 8.85 eV, but with an ε₂ of 2.3 that is too damped to count as a plasmon. With such a loss a zero counts only if its width is under a fifth of its energy, and this one's width is 4.59 eV. The mean ε has no plasmon up to 24 eV.", "The mean ε₂ of the transitions between bands is already over 1 at 0.3 eV, the lowest energy that is looked at, so no onset is given.", "The absorption of a small sphere of it in water has no strong, clear peak between 0.5 and 5 eV, but rises to 65 μm² per μm³ by 5 eV. The sphere's plasmon needs ε₁ near −3.5 and a small ε₂."]}, "run_times": {"this_property": ["r²SCAN single point with independent-particle optics (9 atoms, 648 k-points, 166 bands, k·p interpolation between the k-points): 3.2 min on 4 vCPUs (AMD EPYC)."]}}